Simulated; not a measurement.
{"formula": "W2CoP3", "space_group": "C2/m", "property": "Bader charges", "method": {"name": "r²SCAN, with Bader's analysis of the density", "program": "our DFT code", "known_error": "In our tests on over 100 crystals, our DFT code's and VASP's mean charges of an element differed by 0.01 e in the median, and by about 0.3 e at most, in perchlorates, where our DFT code's match a calculation with all the electrons."}, "notes": ["Sites are numbered by element in the order of the structure's list, and are given only where an element's atoms differ by 0.05 e or more.", "A Bader charge is not an oxidation state: in a salt it's usually smaller, and in an alloy it also counts how the atoms share the space.", "Our own script averages the atoms' charges, and gives any maximum of the density on a bond between two like atoms of a non-metal or metalloid to those atoms.", "Electrons between the atoms, as in an electride, count as an atom's unless the density has a maximum there.", "The values leave out spin–orbit coupling.", "The remaining notes are on the crystal's structure and ground state.", "r²SCAN puts the magnetic metals Cr, Fe and Co too low in energy beside many of their compounds, so one that has been made can seem unstable, most of all where that element is among its competing phases.", "r²SCAN can give a metal moments that are too large, or that the real one lacks, and can choose the wrong order."], "structure": {"cell": {"a": 12.488, "b": 3.276, "c": 8.385, "beta": 103.66}, "sites": [["W", "4i", 0.1769, 0, 0.8794], ["W", "4i", 0.3181, 0, 0.6289], ["Co", "2a", 0, 0, 0], ["Co", "2d", 0, 0.5, 0.5], ["P", "4i", 0.0201, 0, 0.3125], ["P", "4i", 0.3255, 0, 0.3446], ["P", "4i", 0.3765, 0, 0.9327]], "relaxed_in": "r²SCAN", "starting_structure": "a calculated one from the Alexandria database"}, "values": {"mean_charges_e": {"W": 1.0, "Co": 0.24, "P": -0.75}, "charges_of_unlike_sites_e": {"P1": -0.61, "P2": -0.87, "P3": -0.76}, "mean_basin_volumes_Å3": {"W": 13.6, "Co": 9.9, "P": 15.4}}, "ground_state": {"method": "r²SCAN", "program": "our DFT code", "energy_above_hull_meV_per_atom": 79, "magnetic_order": "antiferromagnetic"}, "run_times": {"this_property": ["Our DFT code, r²SCAN single point with Bader charges (24 atoms, 288 k-points, spin-polarised): 2.3 min on 16 vCPUs (AMD EPYC)."]}}